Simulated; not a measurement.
{"property": "core-level binding energies and their shifts (XPS)", "surface": "bare amorphous InGaZnO₄", "species": "Zr(NMe2)4 (tetrakis(dimethylamido)zirconium), adsorbed whole. Its Zr is bonded to 2 O of the surface; 1 of its N is bonded to 1 In of the surface; 1 of its N is bonded to 1 Ga of the surface; 1 of its N is bonded to 1 Zn of the surface.", "structure_from": "r²SCAN+rVV10 in our DFT code relaxed it, after a search with a learned potential. It's the lowest structure found in which the adsorbate stays whole, and its reactions, which may lead lower, weren't searched for. In that functional it lies at -4.43 eV from the clean slab and the free adsorbate.", "series": ["Core levels after adsorption of compounds of Zr on bare amorphous InGaZnO₄, changing the ligands", "Core levels after adsorption of the compounds M(NMe2)4 on bare amorphous InGaZnO₄, changing the central atom M"], "slab": "The slab was cut from a glass that the learned potential PET-MAD-S 1.6 quenched from the melt, and that r²SCAN+rVV10 relaxed to zero stress. Its lower part is held, and carries three split water molecules. That potential placed the water, and annealed the slab, and r²SCAN+rVV10 then chose among several forms. Here its cell has 51 O, 12 Zn, 12 In, 12 Ga, 30 H, Zr, 8 C and 4 N in all, on 1.16 nm², which makes 0.86 of the added species per nm². This is one patch of 1.2 nm² of one glass, whose sites differ from each other and from other patches'.", "definition": "A binding energy is the energy that takes one electron out of that atom's core shell, with the other electrons relaxed and the nuclei held, as in the main line of an X-ray photoelectron spectrum (XPS). It counts from the clean face's vacuum level, with the substrate's own lines held where they are on the clean face, as spectra are aligned in practice. A measured spectrum counts from the sample's Fermi level, and so lies several eV lower, so it's the distances between the lines here, the substrate's included, that compare with one. A shift is this line less the other, so that a positive one is a higher binding energy. Its initial-state part is the change in the depth of the shell's Kohn–Sham level without a hole, and its final-state part is the rest, which is negative where the hole is better screened. Satellites, multiplets and vibrations are left out.", "method": "Plane-wave PAW DFT in VASP 6.6.1, in r²SCAN, HSE06 and PBEsol, all on that one structure, with a cutoff of 450 eV, real-space projectors, Gaussian smearing of 0.05 eV, the Γ point, and the Coulomb kernel cut off across the vacuum. The PAW files are O, Zn, In_d, Ga_d, H, Zr_sv, C and N_GW. Each energy is the difference of two self-consistent total energies, with and without the hole (ΔSCF). The hole is spherical and has no spin, and the rest of the core is frozen. The runs have no spin. The electron leaves the slab. Our own classical correction turns the thin slab, with a hole in every cell, into a thick solid with one hole. It treats the hole as a charge in a layered dielectric (after Komsa and Pasquarello, Phys. Rev. Lett. 110, 095505, 2013), whose permittivity is the slab's own answer to a field in r²SCAN. With a hole the bands' fillings are held, with few or no empty bands, so VASP's warnings of too few bands and of their order are expected. The energy is minimised until a step gains under 3 meV, or for at most 16 steps (twice, if those still gain over 30), in PBEsol from the ground state's orbitals, and then in each other functional from the last one's. That aims at the state which grows out of the ground state, though where the hole pulls an empty level down, electrons can drift into it. Charges are Bader's, from critic2, and count the hole's own. They're only a rough guide to a shift, since a hole makes its atom's basin swell, and the border between two atoms of one element moves easily. So a species' gain of Bader electrons overstates what the hole draws from the slab, most of all where its atom is bonded to the surface. A bond here is a distance within about 0.4 Å of the sum of two covalent radii.", "scale": "The calculation gives only differences, so each functional is made to match one measured line of each element, which no shift depends on: Zr 3d5/2 at 178.8 eV from the Fermi level in zirconium (as given by the X-Ray Data Booklet), with HSE06 made to match r²SCAN on ZrCl4 gas instead; N 1s at 405.52 eV in NH3 gas (as given by Jana and Herbert, 2023); C 1s at 290.84 eV in CH4 gas (as given by Wang and Chong, 2025); Zn 2p3/2 at 1021.8 eV from the Fermi level in zinc (as given by the X-Ray Data Booklet), with HSE06 made to match r²SCAN on ZnMe2 gas instead; In 3d5/2 at 443.9 eV from the Fermi level in indium (as given by the X-Ray Data Booklet), with HSE06 made to match r²SCAN on InMe3 gas instead; Ga 2p3/2 at 1116.4 eV from the Fermi level in gallium (as given by the X-Ray Data Booklet), with HSE06 made to match r²SCAN on GaMe3 gas instead; O 1s at 539.9 eV in H2O gas (as given by Ozaki et al., 2016). ", "known_errors": "Our lab check was on OH, water and small molecules on oxides, half of them on TiO₂. r²SCAN missed 14 measured shifts between two lines of one element in one sample by 0.30 eV on average, or 11% of their mean size (HSE06 by 0.31 eV and PBEsol by 0.29 eV), and by 1.1 at most, and had the right sign in 14 of the 14 of 0.2 eV or more. It missed 4 distances between lines of unlike elements by 0.34 eV on average, or 0.16% (HSE06 by 0.26 eV and PBEsol by 0.53 eV), and by 0.5 at most. That met our own marks. It had no case like this one, with such a species on this sort of substrate, so these values' errors may be larger. A transition metal's own line in a compound is less sure: r²SCAN missed 6 measured shifts of Ti, Cr, Fe and Co between gases by 0.45 eV on average, or 18% (HSE06 by 0.30 eV). The scale of Zr, Zn, In and Ga is set in a metallic crystal, and carries over to other materials less well. On such scales r²SCAN's binding energies of gases were off from measurements by -0.1 to +0.1 eV for Sn, -1.2 to -0.3 eV for Ti, -1.1 to -0.3 eV for Cr, +0.3 to +0.4 eV for Fe and +0.2 to +0.9 eV for Co (at most 0.3%), and no other element was tested. A distance between such a line and another element's has that error too, and shifts between like compounds should be surer. On the molecules by which we chose the PAW files, r²SCAN's shifts differed on average from those of all-electron PySCF, whose whole core relaxes, by 0.05 eV for Zr (2%; 4 molecules; 0.05 eV in the final-state part alone), 0.04 eV for N (1%; 8 molecules; 0.02 eV in the final-state part alone), 0.05 eV for C (1%; 10 molecules; 0.03 eV in the final-state part alone), 0.14 eV for Zn (6%; 3 molecules; 0.29 eV in the final-state part alone), 0.04 eV for In (2%; 3 molecules; 0.08 eV in the final-state part alone), 0.04 eV for Ga (2%; 4 molecules; 0.29 eV in the final-state part alone) and 0.03 eV for O (2%; 8 molecules; 0.05 eV in the final-state part alone). In tests on a few insulators and semiconductors, a line moved by 0.03 eV on average and 0.16 at most with the holes twice as far apart, at the same coverage (21 holes, in PBEsol); by 0.03 eV on average and 0.10 at most with a thicker slab (9 holes, in PBEsol); by 0.01 eV on average and 0.08 at most with a finer k-mesh (15 holes, in PBEsol); by 0.03 eV on average and 0.13 at most with a cutoff of 600 eV and exact projectors (9 holes, in r²SCAN). Between our thin slabs of one compound, the distance of the substrate's own lines from each other varies by up to about 0.4 eV (0.7 in SrTiO₃). No shift of a surface species from a free molecule was checked against measurements, and such a one also has the error of the face's vacuum level. The lines are for this coverage, and include the field of the species in the other cells. In three PBEsol tests outside metals, a quarter of the coverage moved a line by 0.14 to 0.37 eV, or 14 to 27% of the species' change to the vacuum level. A line also depends on its structure: bonds 0.02 Å shorter moved one molecule's Hf 4f by 0.22 eV.", "doubts_on_the_structure": ["It counts as whole, but has 1 Zr–N bond stretched by over 18%, and so has gone part of the way to a reaction."], "not_calculated": "The lines of 1 further sort of atom in or beside the species.", "substrate": {"about": "Its own lines are of a hole on one atom near the clean slab's middle, which is only 5 Å under its outermost atoms, moved by their initial-state shifts to the mean of that element's atoms there.", "binding_energy_eV": {"In 3d5/2": {"r²SCAN": 450.38, "HSE06": 450.5, "PBEsol": 450.19}, "Ga 2p3/2": {"r²SCAN": 1123.01, "HSE06": 1123.15, "PBEsol": 1122.76}, "Zn 2p3/2": {"r²SCAN": 1027.16, "HSE06": 1027.3, "PBEsol": 1027.0}, "O 1s": {"r²SCAN": 536.04, "HSE06": 536.05, "PBEsol": 536.09}}, "standard_deviation_of_those_atoms'_levels_in_r²SCAN_eV": {"In": 0.25, "Ga": 0.2, "Zn": 0.23, "O": 0.27}, "electronic_permittivity_in_the_slab's_middle_in_r²SCAN": 4.2, "change_of_the_vacuum_level_from_the_clean_face's_in_r²SCAN_eV": -1.56}, "lines": [{"line": "Zr 3d5/2", "atom": "Zr1", "which_is": "Zr in Zr(NMe2)4, bonded to 4 N, and to 2 O of the surface", "atoms_like_it_with_itself": 1, "bond_lengths_ang": {"N": [2.06, 2.29, 2.32, 2.45], "surface O": [2.04, 2.29]}, "height_over_the_clean_face's_outermost_heavy_atom_ang": 0.5, "binding_energy_eV": {"r²SCAN": 187.41, "HSE06": 187.5, "PBEsol": 187.01}, "shifts": [{"from": "free Zr(NMe2)4's Zr bonded to 4 N", "eV": {"r²SCAN": 2.2, "HSE06": 2.28, "PBEsol": 2.08}, "initial-state_part_in_r²SCAN_eV": 3.13, "final-state_part_in_r²SCAN_eV": -0.93}], "in_r²SCAN": {"bader_charge_without_and_with_the_hole_e": [2.53, 2.46], "species'_gain_of_bader_electrons_with_the_hole": 0.39, "correction_for_the_hole's_images_already_included_eV": 3.01}}, {"line": "N 1s", "atom": "N2", "which_is": "N in Zr(NMe2)4, bonded to 2 C and Zr, and to Ga of the surface", "atoms_like_it_with_itself": 1, "bond_lengths_ang": {"C": [1.47, 1.48], "Zr": [2.32], "surface Ga": [2.04]}, "height_over_the_clean_face's_outermost_heavy_atom_ang": 0.0, "binding_energy_eV": {"r²SCAN": 404.0, "HSE06": 404.12, "PBEsol": 404.12}, "shifts": [{"from": "free Zr(NMe2)4's N bonded to 2 C and Zr", "eV": {"r²SCAN": 1.16, "HSE06": 1.25, "PBEsol": 1.11}, "initial-state_part_in_r²SCAN_eV": 2.2, "final-state_part_in_r²SCAN_eV": -1.04}], "in_r²SCAN": {"bader_charge_without_and_with_the_hole_e": [-1.28, -1.21], "species'_gain_of_bader_electrons_with_the_hole": 0.24, "correction_for_the_hole's_images_already_included_eV": 2.93}}, {"line": "C 1s", "atom": "C3", "which_is": "C in Zr(NMe2)4, bonded to 3 H and N", "atoms_like_it_with_itself": 8, "bond_lengths_ang": {"H": [1.09, 1.1, 1.1], "N": [1.47]}, "height_over_the_clean_face's_outermost_heavy_atom_ang": 0.8, "binding_energy_eV": {"r²SCAN": 291.27, "HSE06": 291.36, "PBEsol": 291.17}, "shifts": [{"from": "free Zr(NMe2)4's C bonded to 3 H and N (the mean of 8 such atoms, at 290.89 eV in r²SCAN, which lie from 290.81 to 290.98)", "eV": {"r²SCAN": 0.38, "HSE06": 0.44, "PBEsol": 0.3}, "initial-state_part_in_r²SCAN_eV": 1.49, "final-state_part_in_r²SCAN_eV": -1.11}], "in_r²SCAN": {"bader_charge_without_and_with_the_hole_e": [0.44, -0.77], "species'_gain_of_bader_electrons_with_the_hole": 0.18, "range_of_the_like_atoms'_initial-state_shifts_from_this_one_eV": [-0.21, 0.45], "correction_for_the_hole's_images_already_included_eV": 3.0}}, {"line": "N 1s", "atom": "N4", "which_is": "N in Zr(NMe2)4, bonded to 2 C and Zr, and to Zn of the surface", "atoms_like_it_with_itself": 1, "bond_lengths_ang": {"C": [1.46, 1.48], "Zr": [2.29], "surface Zn": [2.05]}, "height_over_the_clean_face's_outermost_heavy_atom_ang": 0.5, "binding_energy_eV": {"r²SCAN": 404.35, "HSE06": 404.46, "PBEsol": 404.45}, "shifts": [{"from": "free Zr(NMe2)4's N bonded to 2 C and Zr", "eV": {"r²SCAN": 1.51, "HSE06": 1.58, "PBEsol": 1.44}, "initial-state_part_in_r²SCAN_eV": 2.56, "final-state_part_in_r²SCAN_eV": -1.05}], "in_r²SCAN": {"bader_charge_without_and_with_the_hole_e": [-1.28, -1.21], "species'_gain_of_bader_electrons_with_the_hole": 0.28, "correction_for_the_hole's_images_already_included_eV": 2.96}}, {"line": "N 1s", "atom": "N5", "which_is": "N in Zr(NMe2)4, bonded to 2 C and Zr, and to In of the surface", "atoms_like_it_with_itself": 1, "bond_lengths_ang": {"C": [1.47, 1.48], "Zr": [2.45], "surface In": [2.2]}, "height_over_the_clean_face's_outermost_heavy_atom_ang": 0.8, "binding_energy_eV": {"r²SCAN": 403.82, "HSE06": 403.94, "PBEsol": 403.94}, "shifts": [{"from": "free Zr(NMe2)4's N bonded to 2 C and Zr", "eV": {"r²SCAN": 0.97, "HSE06": 1.06, "PBEsol": 0.92}, "initial-state_part_in_r²SCAN_eV": 2.07, "final-state_part_in_r²SCAN_eV": -1.1}], "in_r²SCAN": {"bader_charge_without_and_with_the_hole_e": [-1.27, -1.2], "species'_gain_of_bader_electrons_with_the_hole": 0.27, "correction_for_the_hole's_images_already_included_eV": 3.0}}, {"line": "N 1s", "atom": "N6", "which_is": "N in Zr(NMe2)4, bonded to 2 C and Zr", "atoms_like_it_with_itself": 1, "bond_lengths_ang": {"C": [1.45, 1.45], "Zr": [2.06]}, "height_over_the_clean_face's_outermost_heavy_atom_ang": 2.5, "binding_energy_eV": {"r²SCAN": 403.67, "HSE06": 403.73, "PBEsol": 403.81}, "shifts": [{"from": "free Zr(NMe2)4's N bonded to 2 C and Zr", "eV": {"r²SCAN": 0.83, "HSE06": 0.86, "PBEsol": 0.8}, "initial-state_part_in_r²SCAN_eV": 1.81, "final-state_part_in_r²SCAN_eV": -0.98}], "in_r²SCAN": {"bader_charge_without_and_with_the_hole_e": [-1.29, -1.21], "species'_gain_of_bader_electrons_with_the_hole": 0.25, "correction_for_the_hole's_images_already_included_eV": 3.18}}, {"line": "Zn 2p3/2", "atom": "Zn7", "which_is": "surface Zn bonded to 3 O, and to N of the species", "atoms_like_it_with_itself": 1, "bond_lengths_ang": {"O": [1.96, 1.98, 2.02], "species N": [2.05]}, "height_over_the_clean_face's_outermost_heavy_atom_ang": -1.5, "binding_energy_eV": {"r²SCAN": 1027.45, "HSE06": 1027.6, "PBEsol": 1027.28}, "shifts": [{"from": "the substrate's own line", "eV": {"r²SCAN": 0.29, "HSE06": 0.3, "PBEsol": 0.28}, "initial-state_part_in_r²SCAN_eV": 0.45, "final-state_part_in_r²SCAN_eV": -0.16}], "in_r²SCAN": {"bader_charge_without_and_with_the_hole_e": [1.23, 1.8], "correction_for_the_hole's_images_already_included_eV": 2.81}}, {"line": "In 3d5/2", "atom": "In8", "which_is": "surface In bonded to 4 O, and to N of the species", "atoms_like_it_with_itself": 1, "bond_lengths_ang": {"O": [2.0, 2.07, 2.22, 2.34], "species N": [2.2]}, "height_over_the_clean_face's_outermost_heavy_atom_ang": -1.1, "binding_energy_eV": {"r²SCAN": 450.18, "HSE06": 450.28, "PBEsol": 450.01}, "shifts": [{"from": "the substrate's own line", "eV": {"r²SCAN": -0.21, "HSE06": -0.22, "PBEsol": -0.18}, "initial-state_part_in_r²SCAN_eV": -0.14, "final-state_part_in_r²SCAN_eV": -0.07}], "in_r²SCAN": {"bader_charge_without_and_with_the_hole_e": [1.82, 2.23], "correction_for_the_hole's_images_already_included_eV": 2.84}}, {"line": "Ga 2p3/2", "atom": "Ga9", "which_is": "surface Ga bonded to 4 O, and to N of the species", "atoms_like_it_with_itself": 1, "bond_lengths_ang": {"O": [1.84, 1.92, 1.94, 2.03], "species N": [2.04]}, "height_over_the_clean_face's_outermost_heavy_atom_ang": -2.0, "binding_energy_eV": {"r²SCAN": 1123.02, "HSE06": 1123.19, "PBEsol": 1122.77}, "shifts": [{"from": "the substrate's own line", "eV": {"r²SCAN": 0.01, "HSE06": 0.04, "PBEsol": 0.02}, "initial-state_part_in_r²SCAN_eV": -0.06, "final-state_part_in_r²SCAN_eV": 0.07}], "in_r²SCAN": {"bader_charge_without_and_with_the_hole_e": [1.9, 2.27], "correction_for_the_hole's_images_already_included_eV": 2.78}}, {"line": "O 1s", "atom": "O10", "which_is": "surface O bonded to Ga, Zn and In, and to Zr of the species", "atoms_like_it_with_itself": 1, "bond_lengths_ang": {"Ga": [1.94], "Zn": [1.98], "In": [2.27], "species Zr": [2.29]}, "height_over_the_clean_face's_outermost_heavy_atom_ang": -1.7, "binding_energy_eV": {"r²SCAN": 535.93, "HSE06": 535.96, "PBEsol": 535.99}, "shifts": [{"from": "the substrate's own line", "eV": {"r²SCAN": -0.1, "HSE06": -0.09, "PBEsol": -0.1}, "initial-state_part_in_r²SCAN_eV": 0.05, "final-state_part_in_r²SCAN_eV": -0.15}], "in_r²SCAN": {"bader_charge_without_and_with_the_hole_e": [-1.33, -0.83], "correction_for_the_hole's_images_already_included_eV": 2.8}}], "agreement_of_the_functionals": {"shifts_whose_sign_they_agree_on": 8, "shifts_whose_sign_they_disagree_on": 0, "other_shifts_within_0.1_eV_of_zero_in_one_or_more": 2, "their_mean_span": "0.09 eV, or 12% of the shifts' mean size"}, "clean_face's_top_atoms'_binding_energies_in_r²SCAN_eV": ["Ga bonded to 4 O, 2.5 Å deep: 1122.68", "Ga bonded to 4 O, 1.2 Å deep: 1123.17", "Zn bonded to 3 O, 3.0 Å deep: 1027.48", "Zn bonded to 3 O, 1.9 Å deep: 1028.13", "O bonded to Ga and In, 0.0 Å deep: 535.19", "In bonded to 4 O, 1.1 Å deep: 450.23", "O bonded to 2 Ga and Zn, 3.1 Å deep: 536.43", "O bonded to Zn and 2 Ga, 0.9 Å deep: 537.14", "O bonded to Ga, Zn and In, 2.0 Å deep: 536.06", "O bonded to Ga, Zn and In, 2.1 Å deep: 536.50", "O bonded to 3 Ga, 2.8 Å deep: 535.98", "O bonded to 3 Ga, 1.5 Å deep: 537.15", "O bonded to 2 Ga, 0.4 Å deep: 535.70"], "structure": {"about": "In Å, with z along the outward normal. The atoms with lines are numbered, and the rest of the species and the slab's nearest atoms follow.", "cell_ang": [[10.829, 0.0, 0.0], [0.318, 10.751, 0.0], [0.0, 0.0, 26.0]], "atoms": ["Zr1 0.00 0.00 0.00", "N2 -1.95 1.16 -0.45", "C3 3.23 -1.57 0.37", "N4 -0.48 -2.24 0.01", "N5 2.40 -0.37 0.31", "N6 -0.15 0.45 2.01", "Zn7 -0.90 -2.23 -1.99", "In8 2.83 0.74 -1.54", "Ga9 -1.75 1.17 -2.49", "O10 -0.51 -0.30 -2.22", "C 2.85 0.50 1.41", "H 4.30 -1.31 0.40", "H 3.03 -2.17 1.28", "H 3.09 -2.22 -0.49", "H 2.64 0.04 2.39", "H 2.35 1.47 1.38", "H 3.93 0.68 1.35", "C -3.14 0.36 -0.10", "C -2.14 2.47 0.17", "H -4.07 0.89 -0.34", "H -3.16 -0.57 -0.66", "H -3.15 0.15 0.98", "H -1.23 3.07 0.13", "H -2.40 2.36 1.23", "H -2.96 3.04 -0.30", "C 0.50 -3.28 0.32", "C -1.68 -2.57 0.82", "H 1.39 -3.18 -0.30", "H 0.07 -4.28 0.18", "H 0.84 -3.23 1.36", "H -2.43 -1.79 0.76", "H -2.13 -3.51 0.47", "H -1.42 -2.70 1.87", "C -0.12 1.76 2.62", "C -0.10 -0.59 3.02", "H -0.02 2.54 1.87", "H -1.03 1.96 3.21", "H 0.73 1.84 3.31", "H 0.11 -1.56 2.58", "H 0.70 -0.38 3.75", "H -1.04 -0.67 3.58", "O -3.47 0.72 -2.97", "O -1.03 2.95 -2.50", "O -2.77 -2.25 -2.59", "O 4.75 1.28 -1.42", "O 0.43 -3.39 -2.96", "O -1.05 1.05 -4.38", "O 0.98 1.65 -0.71", "O 2.18 -0.72 -2.85", "O -2.81 -5.07 -0.93", "In 0.60 -0.26 -4.19", "O 2.21 2.44 -3.01", "Zn 1.78 5.87 -2.01", "O 0.56 4.64 -1.41", "Zn 2.39 -2.57 -2.89", "O 3.46 6.57 -2.13", "Ga -1.61 -6.05 -1.88", "Ga 5.53 1.08 -3.01", "Ga -3.23 -4.00 -2.37", "Ga 0.77 2.90 -2.03", "Ga -0.15 -3.79 -4.70", "Ga -1.31 2.64 -5.32", "O -1.87 -4.97 -3.37", "In -3.54 -1.00 -4.18", "O -2.84 3.44 -4.67"]}, "run_times": ["the ground state of a slab in VASP, in PBEsol and then r²SCAN and then HSE06, with its answer to a field (130 atoms): 1,896 s on 16 vCPUs (AMD EPYC).", "a core hole of a slab in VASP, in PBEsol and then r²SCAN and then HSE06, 10 runs (130 atoms): 1,132 to 1,921 s each on 16 vCPUs (AMD EPYC, Intel Xeon)."]}